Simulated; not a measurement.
{"formula": "Al2AmBr8", "space_group": "P2/c", "property": "refractive index and optical absorption", "method": {"name": "r²SCAN+rVV10 by independent particles, moved to HSE06's gap, without excitons, local fields, phonons or spin–orbit coupling", "program": "dft", "known_error": "In our test on PbTe, whose gap spin–orbit coupling nearly closes, this method falsely made it a solar cell of 28% efficiency."}, "notes": ["In a magnet one shift for all transitions is crude, and those within an ion's own shell, which colour many such crystals, are missing. Local fields would lower the index and the absorption most for light polarised perpendicular to its layers. In our tests on four layered semiconductors, that index less the one within the layers was 0.2 to 0.6 too high, so a large birefringence may be half the real one, and a small one many times too small or of the wrong sign. If p, d or f levels of Am form a band edge, spin–orbit coupling mixes them, which can brighten a weak or forbidden transition, though not one that parity forbids, and can shrink the spread between polarisations. r²SCAN+rVV10 misplaces the f levels of Am, so the transitions from or to them are unreliable.", "The onsets share the error of HSE06's gap. We have no test on such magnets, and in our tests on four magnetic dioxides of actinides HSE06 missed the measured gap by 0.3 eV on average.", "The remaining notes are on the crystal's structure and ground state.", "Nearly all the compounds of Am from which the hull is built are copies of like elements' compounds, so a missing competing phase is likelier than usual.", "In our tests against measurement, r²SCAN bound trivalent americium too weakly, by about 0.8 eV for each Am atom, and tetravalent by 0.4. So it can make americium divalent where it really isn't.", "r²SCAN puts the filled 5f levels of americium too high and the empty ones too low, so the real gap may be much wider than r²SCAN's, as it was by 1.5 to 2 eV in our tests of three dioxides.", "With spin–orbit coupling a gap in r²SCAN+rVV10 is usually too narrow, so it needn't be nearer the real one than the gap without.", "r²SCAN+rVV10 can choose the wrong magnetic order, or give one to a crystal that really has none."], "caution": "Some of these results are doubtful; see the notes after them.", "structure": {"cell": {"a": 7.124, "b": 7.328, "c": 13.472, "beta": 92.56}, "sites": [["Al", "4g", 0.1756, 0.2459, 0.4141], ["Am", "2e", 0, 0.6642, 0.25], ["Br", "4g", 0.1324, 0.3312, 0.1187], ["Br", "4g", 0.2646, 0.0106, 0.828], ["Br", "4g", 0.2344, 0.172, 0.5796], ["Br", "4g", 0.3509, 0.4965, 0.3679]], "relaxed_in": "r²SCAN+rVV10", "starting_structure": "a guess, made by putting other elements into another crystal's structure, with its cell estimated from like compounds, by learned potentials and a fit to DFT's volumes"}, "values": {"refractive_index_at_long_wavelengths": 1.82, "electronic_permittivity": 3.31, "refractive_index_at_589_nm": 1.86, "refractive_index_at_589_nm_by_polarisation": {"at 5° from a": 1.84, "nearly perpendicular to the ab plane": 1.87, "along b": 1.88}, "birefringence_at_long_wavelengths": 0.034, "birefringence_at_589_nm": 0.04, "abbe_number": null, "onset_of_direct_absorption_at_1_per_μm_eV": 3.02, "onset_above_band_gap_eV": 0.42, "onset_of_direct_absorption_at_10_per_μm_eV": 6.81, "direct_absorption_at_589_nm_per_μm": 0, "efficiency_of_an_ideal_solar_cell_0.5_μm_thick_by_direct_absorption_percent": 4.8}, "ground_state": {"method": "r²SCAN+rVV10", "program": "dft", "energy_above_hull_meV_per_atom": 0, "magnetic_order": "ferromagnetic", "kind_of_order_is_decided_in_this_method": false}, "notes_on_the_results": {"notes": ["Spin–orbit coupling takes much of r²SCAN+rVV10's gap, so this spectrum, which lacks it, may be far from the real one.", "Every transition is moved up by 1.27 eV, which makes the least direct gap 2.63 eV, as in HSE06. The band gap in HSE06 is 2.60 eV, and without phonons nothing is absorbed between the two.", "The transition across r²SCAN+rVV10's least direct gap, at Γ, is weak: its Kane energy 2|p|²/m is 0.07 eV, as a mean over polarisations. That is summed over the 10 transitions within about 0.03 eV of the lowest. No transition at that point up to 3.0 eV higher has a mean Kane energy of 1 eV.", "Direct absorption that is under 1 per μm, but can still matter in a thick piece, begins at the least direct gap of 2.63 eV.", "Some polarisation reaches 1 per μm at 2.90 eV, and at 3.26 eV all of them do, a spread of 0.35 eV. The first polarisation lies nearly perpendicular to the ab plane and the last at 8° from a, 86° apart.", "Up to 10 eV, the mean ε₂, smoothed by 0.1 eV, has peaks of 0.64 at 4.0 eV, 0.55 at 4.9 eV and 5.9 at 9.4 eV.", "The mean index rises by 0.0414 from 656 to 486 nm, for an Abbe number of 20.9, which doesn't count, since the crystal absorbs at or near those wavelengths.", "Sunlight (AM1.5G) offers 5.1 mA/cm² above the band gap of 2.60 eV, of which a film 500 nm thick on a mirror, with no reflection at its front, absorbs 2.3. With only the radiative loss of a perfect absorber with that gap, a film's efficiency would be 4.8%.", "Spin–orbit coupling, which is left out, narrows the band gap by an estimated 0.62 eV, and may move the onsets by as much. The absorption at 589 nm could then be much stronger. A solar cell's efficiency could be far from this one.", "The remaining notes are on the crystal's structure and ground state.", "The magnetic order is undecided, since the lowest states are too close to rank with confidence. The spins lie 7.1 Å or more apart and hardly couple, so they would be paramagnetic at all but the lowest temperatures.", "The gap depends on the order: in r²SCAN+rVV10 and on the same k-points, another state, with opposed spins and no net moment, has a gap that is 0.09 eV wider."]}, "run_times": {"this_property": ["HSE06 single point with band energies (22 atoms, 12 k-points, bands at 6 k-points, spin-polarised): 5.9 min on 32 vCPUs (Intel Xeon).", "r²SCAN+rVV10 single point with independent-particle optics, 2 runs (22 atoms, 64 k-points, spin-polarised): 2.1 min (1 k-point for the optics, 60 empty bands) and 40 min (146 empty bands, k·p interpolation between the k-points) on 16 vCPUs (Intel Xeon).", "Together these used 15 vCPU-hours."]}}